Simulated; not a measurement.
{"formula": "NaOsCl6", "space_group": "P4_2/m", "property": "magnetic ordering temperature, exchange couplings and magnons", "method": {"name": "r²SCAN+rVV10 fit to collinear orders' energies, with a classical Monte Carlo", "program": "The DFT code and UppASD 6.0.2", "known_error": "On insulators in our tests, it came within a quarter of the measured ordering temperature for 8 of 17, and was mostly too high."}, "notes": ["The couplings are from the energies of collinear orders, with the relaxed crystal held. 11 runs were made, in cells of up to 32 atoms. The k-meshes have 12 to 36 points.", "The Curie–Weiss temperature is much rougher than an ordering temperature, and can have the wrong sign where couplings compete.", "A coupling's neighbours are the number of such pairs that an atom of its first site has, on average.", "With the same couplings, quantum spins S would have mean-field and Curie–Weiss temperatures (S + 1)/S times as large as these classical ones.", "The values leave out spin–orbit coupling.", "The remaining notes are on the crystal's structure and ground state.", "Without a U, the gap in r²SCAN+rVV10 of a compound with moments on an open d shell can be several times too narrow.", "With spin–orbit coupling a gap in r²SCAN+rVV10 is usually too narrow, so it needn't be nearer the real one than the gap without.", "The magnetic orders were compared without spin–orbit coupling, which is strong on Os, and can change which is lowest.", "r²SCAN+rVV10 can choose the wrong magnetic order, or give one to a crystal that really has none."], "caution": "Some of these results are doubtful; see the notes after them.", "values": {"neel_temperature_K": 33, "mean_field_temperature_K": 78, "curie_weiss_temperature_K": -81, "model_keeps_the_order": true, "magnon_bandwidth_meV": 14, "fastest_magnon_speed_km_per_s": 8.9, "mean_spins_with_what_they_induce_μB": {"Os": 3.0}, "chief_couplings": [{"pair": "Os–Os", "distance_Å": 6.15, "neighbours": 2, "spins": "opposed", "J_meV": -6.42}, {"pair": "Os–Os", "distance_Å": 6.15, "neighbours": 2, "spins": "opposed", "J_meV": -3.66}, {"pair": "Os–Os", "distance_Å": 6.82, "neighbours": 8, "spins": "half opposed", "J_meV": -0.09}]}, "structure": {"cell": {"a": 6.149, "c": 10.498}, "sites": [["Na", "2e", 0, 0, 0.25], ["Os", "2c", 0, 0.5, 0], ["Cl", "4j", 0.2133, 0.1908, 0], ["Cl", "8k", 0.2229, 0.6473, 0.1545]], "relaxed_in": "r²SCAN+rVV10", "starting_structure": "a calculated one from the Open Quantum Materials Database"}, "ground_state": {"method": "r²SCAN+rVV10", "program": "dft", "energy_above_hull_meV_per_atom": 0, "magnetic_order": "antiferromagnetic"}, "notes_on_the_results": {"notes": ["They are fitted to E = −Σ J e·e over pairs of unit vectors, so a positive J favours parallel spins. There are 4 couplings, out to 8.7 Å, which take in those of longer bonds. Of the couplings, 1 is too small to tell from none, and taken as none. The fit has no separate term for one bond within that reach, at 8.70 Å, so its coupling is either missing or taken in by others. The fit misses the energies by 0.22 meV per spin, where those energies span 21 meV per spin. So large a misfit could hide weak couplings that matter, so the results are rough.", "All of one atom's couplings add up to: Os +20.2 meV. In such a sum each counts as positive where it favours this order. In the model, parallel spins lie 21 meV per spin above this order, with the structure held.", "In the model this order is stable against every small turn, so no spiral, canting or other order lies lower.", "In one direction its order has next to no stiffness, since its layers or chains are hardly coupled or since couplings cancel, and a lone layer or chain of such spins never quite orders. So the Monte Carlo's figure is only an estimate: the temperature at which the order spreads across the finite sample that was simulated, or across one of its layers. Whether and where the real crystal orders would depend on its anisotropy and on quantum fluctuations, which are left out.", "The magnons are from linear spin-wave theory without anisotropy. The long waves' speed in the slowest direction couldn't be settled.", "The remaining notes are on the crystal's structure and ground state.", "The ground state's band edges weren't searched for again with spin–orbit coupling, so its gap with that may be too wide."]}, "run_times": {"this_property": ["r²SCAN+rVV10 single point, 10 runs (spin-polarised): from 12 s (16 atoms, 36 k-points) to 44 s (32 atoms, 3×3×3 k-mesh) on 16 vCPUs (Intel Xeon), summing to 4.1 min.", "r²SCAN+rVV10 single point (16 atoms, 36 k-points, spin-polarised): 21 s on 4 vCPUs (Intel Xeon).", "UppASD, classical Heisenberg Monte Carlo temperature scan with the model's ground state and spin waves (4 spins and 24 couplings per cell, supercells of some thousands of spins): 54 s on 16 vCPUs (AMD EPYC).", "Together these used 81 vCPU-minutes."]}}